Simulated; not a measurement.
{"formula": "Ge", "space_group": "Fd-3m", "property": "point defect", "of": {"defect": "interstitial Cu"}, "method": {"name": "HSE06 supercell at one k-point, with the atoms held where r²SCAN left them after a search in PBEsol, and corrected for its size", "program": "VASP 6.6.1, with our DFT code for the band gap and the permittivities, and pydefect 0.10.1 for the correction", "known_error": "This sort of defect wasn't checked systematically, but donors' levels deeper than 0.1 eV were 0.3 eV from measured ones on average, and anion vacancies' 0.5 eV."}, "notes": ["Charges from +3 to −1 were calculated, in a supercell of 68 atoms whose images lie 10.8 Å apart. There, at one mean-value k-point, away from Γ, VASP relaxed nine defect structures with PBEsol, and then, with r²SCAN, the best at each charge that the defect held. A relaxation stops, often at its first step in the second functional, once it is predicted to gain under 4 meV more in the first or 8 meV in the second, and that gain is counted. One that runs out of steps may have up to 50 meV left. The size correction (after Kumagai and Oba) uses a static permittivity of 11.6.", "Where Cu has a partly filled d or f shell, its levels are less sure, since its structures and spins are r²SCAN's, and a hybrid too can misplace such a shell.", "Only its likeliest places were calculated, so a lower one may have been missed. Only the nearest neighbours are listed, so longer bonds may be left out.", "A shallow level's depth isn't the hybrid's own, since the model takes its mass and permittivity from the study in r²SCAN."], "caution": "Some of these results are doubtful; see the notes after them.", "structure": {"origin_choice": 2, "cell": {"a": 15.249}, "sites": [["Ge", "8a", 0.125, 0.125, 0.125], ["Ge", "32e", 0.2169, 0.2169, 0.2169], ["Ge", "96g", 0.0674, 0.0674, 0.3704]], "relaxed_in": "r²SCAN", "starting_structure": "a calculated one from the Materials Project"}, "values": {"host_band_gap_eV": 1.42, "stable_charges": [1, 0], "transition_levels": [{"charges": "+1/0", "above_valence_band_eV": 1.4, "below_conduction_band_eV": 0.02, "kind": "shallow donor"}]}, "ground_state": {"method": "r²SCAN", "program": "our DFT code", "energy_above_hull_meV_per_atom": 45, "magnetic_order": "none"}, "notes_on_the_results": {"notes": ["VASP then ran HSE06 on two of the defect's structures and on the perfect cell, with the atoms held. Those are the states that were stable in r²SCAN or might become so, and the hybrid hasn't tested any other charge. The valence-band top is the perfect cell's highest level, moved by r²SCAN's step from its k-point to the true top, and the gap of 1.4 eV is HSE06's by our DFT code.", "As the Fermi level rises through the gap, the defect's charge goes from +1 to 0. (+1/0) is shallow: no deeper state of its electron was found, and a hydrogen-like model with a calculated band mass of 0.2 free-electron masses binds it by roughly 0.02 eV. No negative state was found to be stable in the gap.", "Counting from the valence-band top, the study from r²SCAN's energies, in the same gap, has (+1/0) shallow, about 0.02 eV from the conduction-band bottom by a hydrogen-like model.", "At a charge of +1, it has 6 Ge at 2.53 Å.", "In HSE06 some of the charge is in a band at a charge of 0, so that state is left out.", "These further numbers aren't settled. A state at a charge of 0 isn't counted, since some of the charge is in a band. If it is counted, then by HSE06's own states, at +1 and 0, (+1/0) lies 0.38 eV inside the conduction band. The energy of so spread an electron depends on the cell. At its one k-point, the perfect crystal's lowest empty level lies 0.69 eV above the conduction-band bottom, and the electron gains up to 0.07 eV by exchange with itself.", "The remaining notes are on the crystal's structure and ground state.", "Another structure of this formula, a measured one (COD 9011999) in space group Fd-3m too but with its atoms arranged differently, lies 44 meV per atom below the crystal.", "At its size, the gap in r²SCAN is typically 20 to 40% too narrow, by our tests, and can be under half the real one."]}, "run_times": {"this_property": ["Our DFT code, r²SCAN single point (34 atoms, 16 k-points): 17 s on 4 vCPUs (AMD EPYC).", "Our DFT code, HSE06 single point with band energies (34 atoms, 16 k-points, bands at 1 k-point): 1.9 min on 32 vCPUs (AMD EPYC).", "Our DFT code, r²SCAN single point with band energies (34 atoms, 3×3×3 k-mesh, bands at 4 k-points): 10 s on 16 vCPUs (AMD EPYC).", "Our DFT code, r²SCAN DFPT Γ-point phonons, permittivity and Born charges with their ground state (34 atoms, 3×3×3 k-mesh, 4×4×4 k-mesh for the density and further k-points of its own for the field's response): 4.8 min on 16 vCPUs (AMD EPYC).", "pydefect, finite-size charge corrections, 10 runs: 2 to 4 s each on 4 vCPUs (AMD EPYC), summing to 27 s.", "Its runs, timed or not, include those on the perfect crystal, and the semilocal search for the defect's structures."]}}